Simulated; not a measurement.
{"formula": "Hf4InGe7", "space_group": "I-4m2", "property": "optical response and colour of a metal", "method": {"name": "r²SCAN", "program": "dft", "known_error": "In our tests on 21 metals, its reflectance near 633 nm missed the measured one by 4 percentage points in the median, but by 19 to 28 in copper, TiN and AuAl₂, and in an earlier test by 38 in VN."}, "notes": ["The spectrum is that of independent particles, without local fields or spin–orbit coupling. The free electrons' damping isn't calculated, but taken as 0.1 eV. The transitions between bands are smeared by 0.1 eV, and their lifetimes, which would smooth peaks and dips, are left out.", "A reflectance is a flat surface's at normal incidence, and the colour is that of its mirror reflection in daylight. They and ε are means over polarisations. The film is free-standing and has that mean ε, and the sunlight is AM1.5G. The sphere is far smaller than the wavelength, and a value for a range is a mean over photon energy.", "The lowest plasmon is taken as the first energy at which ε₁ rises through zero with an ε₂ under 2, or under 5 if that zero is sharp. The strongest peak of energy loss can lie far higher. Over 8 eV ε₁ often grazes zero, so the plasmon can be many eV wide, and another zero could have counted. Its energy hasn't been tested against measurement."], "structure": {"cell": {"a": 3.814, "c": 30.062}, "sites": [["Hf", "4e", 0, 0, 0.1788], ["Hf", "4f", 0, 0.5, 0.077], ["In", "2a", 0, 0, 0], ["Ge", "2b", 0, 0, 0.5], ["Ge", "2c", 0, 0.5, 0.25], ["Ge", "2d", 0, 0.5, 0.75], ["Ge", "4e", 0, 0, 0.3443], ["Ge", "4f", 0, 0.5, 0.5947]], "relaxed_in": "r²SCAN", "starting_structure": "a guess, made by putting other elements into a structure that a learned potential had relaxed, and scaling its cell"}, "values": {"unscreened_plasma_energy_of_free_electrons_eV": 2.92, "least_unscreened_plasma_energy_over_polarisations_eV": 1.89, "polarisation_of_plasmon_and_onset": "across c", "lowest_plasmon_eV": 17.81, "interband_onset_eV": null, "reflectance_percent": {"450 nm": 56, "550 nm": 57, "633 nm": 58, "650 nm": 58}, "permittivity_at_633_nm": {"ε1": 7.9, "ε2": 30}, "interband_ε2": {"0.5 eV": 48, "0.75 eV": 45, "1 eV": 41, "1.25 eV": 36, "1.5 eV": 34, "2 eV": 30, "3 eV": 21, "5 eV": 13}, "colour_CIELAB": {"L*": 80, "a*": 0, "b*": 1, "C*": 1}, "sunlight_absorbed_by_an_opaque_piece_percent": 41, "daylight_through_a_10_nm_film_percent": 15, "width_of_hyperbolic_range_eV": 0.0, "absorption_of_a_small_sphere_in_water_um2_per_um3": {"400 to 700 nm": 10, "700 to 1350 nm": 3.4}, "mean_interband_ε2_from_800_to_2500_nm": 40}, "ground_state": {"method": "r²SCAN", "program": "dft", "energy_above_hull_meV_per_atom": 30, "magnetic_order": "none"}, "notes_on_the_results": {"notes": ["The free electrons' plasma energy is 2.92 eV (3.3 across c and 1.9 along c). The plasmon is given for light polarised across c, where the crystal conducts best. That polarisation's ε₁ first rises through zero at 0.62 eV, but with an ε₂ of 55 that is too damped to count as a plasmon. The lowest zero that is sharp, or has little loss, is the plasmon at 17.81 eV.", "For light polarised across c, the ε₂ of the transitions between bands is already over 1 at 0.3 eV, the lowest energy that is looked at, so no onset is given. A clear window, in which it stays under 1 just above the plasmon, is looked for only where the plasmon lies under 5 eV.", "The absorption of a small sphere of it in water has no strong, clear peak between 0.5 and 5 eV, but rises to 41 μm² per μm³ by 5 eV. The sphere's plasmon needs ε₁ near −3.5 and a small ε₂.", "From 2.59 eV to 3.29 eV, ε₁ is negative for one polarisation and positive for another, and that is the widest of several such stretches. But to count as hyperbolic it has to be larger in size than ε₂ in both, and no such range is 0.05 eV wide. Within that stretch it comes nearest at 2.72 eV, where ε is 1.8 + 21i across c and −4.5 + 31i along c."]}, "run_times": {"this_property": ["r²SCAN single point with independent-particle optics (12 atoms, 256 k-points, 128-point k-mesh for the optics, 192 bands, k·p interpolation between the k-points): 3.7 min on 4 vCPUs (Intel Xeon)."]}}